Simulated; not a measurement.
{"formula": "SrNi4P6", "space_group": "C2/c", "property": "band gap", "method": {"name": "HSE06, without phonons or spin–orbit coupling, but for the values that name the coupling", "program": "dft", "known_error": "In our tests on eight compounds of Cr, Fe, Co or Ni without moments, HSE06's gap was always wider than the measured one, by 0.5 to 2.3 eV, about as much as it lay above plain r²SCAN's."}, "notes": ["HSE06's band edges were sought on its k-mesh, at points where the ground state's bands lie at or near their edges, and where its own levels pointed to a narrower gap. So a place that symmetry doesn't fix is usually taken from those bands, and is only rough.", "Coordinates of k are in the reciprocal axes of the conventional cell."], "structure": {"cell": {"a": 7.948, "b": 7.583, "c": 10.786, "beta": 90.76}, "sites": [["Sr", "4e", 0, 0.147, 0.25], ["Ni", "4a", 0, 0, 0], ["Ni", "4b", 0, 0.5, 0], ["Ni", "8f", 0.1979, 0.1891, 0.7509], ["P", "8f", 0.117, 0.4672, 0.6923], ["P", "8f", 0.1292, 0.2431, 0.9491], ["P", "8f", 0.2482, 0.125, 0.5544]], "relaxed_in": "r²SCAN", "starting_structure": "a guess, made by putting other elements into another crystal's structure, and relaxing or resizing it with learned potentials"}, "values": {"band_gap_eV": 0.6, "gap_type": "indirect", "valence_top_at": "near k = (0.31, 0.34, −0.16)", "conduction_bottom_at": "near k = (0.49, 0, −0.1)", "least_direct_gap_eV": 0.68, "least_direct_gap_at": "near k = (0.53, 0, −0.12)", "band_gap_with_spin_orbit_eV": 0.6}, "ground_state": {"method": "r²SCAN", "program": "dft", "energy_above_hull_meV_per_atom": 82, "band_gap_eV": 0.31, "magnetic_order": "none"}, "notes_on_the_results": {"notes": ["Spin–orbit coupling doesn't change the gap in r²SCAN on this structure, and so is taken not to change HSE06's."]}, "run_times": {"this_property": ["HSE06 single point with band energies (22 atoms, 48 k-points, bands at 9 k-points): 1.7 min on 16 vCPUs (Intel Xeon).", "r²SCAN+SOC single point with band energies (22 atoms, 48 k-points, with a search for the band edges over many further k-points): 37 s on 16 vCPUs (Intel Xeon).", "Together these used 37 vCPU-minutes.", "Of these, the runs added for a study of the band edges with spin–orbit coupling (methods run: r²SCAN+SOC) used 9.9 vCPU-minutes.", "A calculation may also rest on runs that weren't added for it."]}}